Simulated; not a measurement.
{"material": "Ti₃Cu₄ on AlGaAs₂(110)", "family": "metallic compounds on III–V and II–VI semiconductors", "design": {"semiconductor": "AlGaAs2", "face": "(110)", "contact": "Ti3Cu4"}, "name": "Ti₃Cu₄ on AlGaAs₂(110)", "semiconductor": "AlGaAs2", "semiconductor_face": "(110)", "contact": "Ti3Cu4", "contact_structure": "relaxed from COD 1525233", "contact_space_group": "I4/mmm", "spin": "none, so any magnetic order is left out", "terminating_element": null, "segregated_element": null, "method": "Periodic cells of alternating semiconductor and contact, each with two interfaces and its own orientation of the contact, which takes the strain. The learned potential PET-MAD chose each cell's endings and arrangement. Our DFT code then relaxed all but the semiconductor's middle in r²SCAN (PAW, 480 eV). A barrier joins r²SCAN's Fermi level to the bulk's HSE06 band edges through the electrostatic potential in that middle, with spin–orbit coupling in the valence edge. It and the interface energy are means of the cell's two interfaces. The interface energy is against the bulk semiconductor and the strained contact, whose strain energy is the learned potential's, at the chemical potentials given, which are in the middle of any range that is left free, and against the pure element for any added atoms. That with no reservoir has each cell at the potentials that favour it least, of those that the two crystals allow with the difference between the two mixed elements held as given. A relaxation has settled once its forces are under 0.12 eV/Å and the next step promises under 0.03 eV, or once they are under 0.35 eV/Å and two steps have gained under 0.03 eV.", "check_against_measurements": {"summary": "This method failed its comparison with measurements on such contacts. Against 47 published barriers of cleanly laid contacts on III–V crystals, nearly all pure metals and two on an antimony-covered face, it was 0.30 eV off (root mean square), and 0.19 eV too low on average. The difference between two contacts on one crystal was 0.22 eV off, which is worse than the 0.17 eV of predicting none, though the difference between two semiconductors under one metal did beat that. These compounds, the ordered alloys and interface energies are unchecked. So these values are this method's, and aren't known to be a real contact's.", "properties": {}}, "notes": ["arsenic's chemical potential is against its layers as r²SCAN relaxed them, which lie much further apart than in grey arsenic", "every interface is clean and at 0 K; the search lets the outer 3 to 4 Å of each crystal mix, which for a reactive metal can take up most or all of the contact, as that may be only 11 Å thick", "the search is short and can miss the lowest arrangement, and the barriers have no image lowering or band bending", "the k-mesh is shifted to leave out the zone's centre, so states at a band's very edge aren't sampled; a negative barrier means that the Fermi level lies in the band, and its size is rough", "VASP supplied the band edges' small steps from the k-mesh to the true extrema, and the spin–orbit shift", "the two mixed elements' chemical potentials differ as the energies of formation of AlAs and GaAs do, or as nearly as the contact allows", "AlGaAs₂ is an ordered crystal, which stands for the alloy with equal parts", "a parent compound's calculated gap is 0.2 to 0.4 eV too narrow, so this crystal's is probably narrower than the real alloy's"], "caution": "Some of these results are doubtful; see the notes after them.", "electron_barrier_eV": 0.78, "hole_barrier_eV": 0.96, "hse06_band_gap_eV": 1.74, "interface_energy_J_per_m2": 0.25, "interface_energy_with_no_reservoir_J_per_m2": 0.61, "values_are": "means over the cells", "cells_without_a_result": 0, "barrier_standard_error_eV": 0.09, "barrier_standard_error_is": "from the difference between a cell's two interfaces", "chemical_potentials_against_the_elements_eV": {"Al": -0.79, "Ga": -0.45, "As": -0.45, "Ti": -0.16, "Cu": -0.12}, "cells": [{"contact_face": "(001)", "contact_strains_percent": [5.1, -1.0], "area_angstrom2": 91.0, "formula": "Al28As62Cu36Ga31Ti45", "electron_barrier_eV": 0.84, "hole_barrier_eV": 0.9, "interface_energy_J_per_m2": 0.18, "rough_electron_barriers_at_the_semiconductors_upper_and_lower_faces_from_the_field_in_its_middle_eV": [0.89, 0.79], "k_mesh": [4, 4, 1], "largest_force_eV_per_angstrom": 0.087, "relaxation_settled": true, "thickest_mixed_layer_angstrom": 0.0, "contact_atoms": 81, "contact_atoms_over_3.6_angstrom_from_the_semiconductors": 47, "structure_from_the_learned_potential": {"lattice_angstrom": [[8.029, 5.667, 0.0], [-8.029, 5.667, 0.0], [3.061, -1.382, 42.85]], "species": ["Cu", "Cu", "Cu", "Cu", "Cu", "Cu", "Cu", "Cu", "Cu", "Ti", "Ti", "Ti", "Ti", "Ti", "Ti", "Ti", "Ti", "Ti", "Ti", "Ti", "Ti", "Ti", "Ti", "Ti", "Ti", "Ti", "Ti", "As", "As", "As", "As", "Ga", "Ga", "Ga", "As", "Ga", "Al", "Al", "Al", "As", "As", "Al", "As", "As", "As", "As", "As", "Ga", "Ga", "As", "Ga", "Ga", "Al", "Al", "Al", "Al", "As", "As", "As", "As", "Ga", "As", "Ga", "As", "Ga", "As", "Ga", "As", "Al", "Al", "Al", "Al", "As", "As", "As", "As", "Ga", "As", "Ga", "As", "Ga", "As", "Ga", "As", "Al", "Al", "Al", "Al", "As", "As", "As", "As", "Ga", "As", "Ga", "As", "Ga", "As", "Ga", "As", "Al", "Al", "Al", "Al", "As", "As", "As", "As", "Ga", "As", "Ga", "As", "Ga", "As", "Ga", "As", "As", "As", "As", "As", "Al", "Al", "Al", "Al", "Ga", "Ga", "As", "Ga", "Ga", "As", "As", "As", "As", "As", "Al", "As", "Al", "Al", "Al", "As", "Ga", "Ga", "As", "As", "Ga", "As", "As", "As", "Ti", "Ti", "Ti", "Ti", "Ti", "Ti", "Ti", "Ti", "Ti", "Ti", "Ti", "Ti", "Ti", "Ti", "Ti", "Ti", "Ti", "Ti", "Cu", "Cu", "Cu", "Cu", "Cu", "Cu", "Cu", "Cu", "Cu", "Cu", "Cu", "Cu", "Cu", "Cu", "Cu", "Cu", "Cu", "Cu", "Ti", "Ti", "Ti", "Ti", "Ti", "Ti", "Ti", "Ti", "Ti", "Cu", "Cu", "Cu", "Cu", "Cu", "Cu", "Cu", "Cu", "Cu"], "cartesian_positions_angstrom": [[3.636, 7.319, -18.959], [0.159, 2.368, -18.954], [6.314, 5.349, -18.959], [-2.498, 4.248, -18.959], [0.984, 9.184, -18.935], [-5.21, 6.159, -18.935], [1.894, 4.84, -18.861], [-0.754, 6.689, -18.854], [-3.475, 8.605, -18.862], [-2.114, 1.963, -17.787], [-7.49, 5.756, -17.697], [-4.77, 3.9, -17.656], [-2.996, 6.388, -17.472], [1.486, 7.06, -17.451], [4.117, 5.143, -17.449], [-1.237, 8.885, -17.445], [2.3, 2.643, -17.436], [-0.299, 4.51, -17.401], [6.403, 5.568, -15.948], [-5.387, 6.067, -15.917], [3.82, 7.481, -15.906], [-2.531, 3.977, -15.919], [1.111, 9.299, -15.896], [-0.071, 2.135, -15.896], [1.945, 4.909, -15.785], [-3.52, 8.554, -15.694], [-0.718, 6.746, -15.676], [-3.064, 6.197, -14.794], [-1.188, 9.074, -14.704], [2.107, 2.574, -14.59], [1.682, 7.163, -14.417], [-0.33, 4.401, -14.437], [4.215, 5.346, -14.326], [-4.721, 4.147, -14.269], [-2.15, 1.817, -14.174], [-7.464, 5.55, -14.066], [-1.89, 8.746, -12.147], [2.049, 2.959, -12.075], [1.891, 8.341, -12.015], [4.061, 4.373, -12.06], [-0.069, 4.162, -12.003], [-2.027, 2.718, -11.893], [-4.096, 3.99, -11.898], [0.136, 10.069, -11.877], [-2.019, 7.119, -10.228], [-5.984, 7.148, -10.094], [1.963, 6.986, -10.011], [-4.039, 5.681, -10.103], [-0.066, 5.647, -10.045], [6.048, 7.025, -9.918], [4.032, 5.66, -9.968], [0.075, 11.379, -9.867], [-2.008, 8.455, -8.09], [2.026, 8.483, -8.04], [2.008, 2.842, -8.033], [-2.027, 2.853, -7.994], [-4.019, 4.276, -8.064], [-0.021, 4.24, -8.036], [4.025, 4.211, -8.012], [0.013, 9.865, -7.98], [-4.015, 5.667, -6.022], [2.007, 7.089, -6.022], [8.029, 5.667, -6.022], [-2.007, 7.089, -6.022], [0.0, 5.667, -6.022], [-2.007, 1.422, -6.022], [4.015, 5.667, -6.022], [2.007, 1.422, -6.022], [2.007, 8.5, -4.015], [-2.007, 8.5, -4.015], [-2.007, 2.833, -4.015], [2.007, 2.833, -4.015], [-4.015, 4.245, -4.015], [0.0, 9.911, -4.015], [0.0, 4.245, -4.015], [4.015, 4.245, -4.015], [-4.015, 5.667, -2.007], [2.007, 7.089, -2.007], [8.029, 5.667, -2.007], [-2.007, 7.089, -2.007], [0.0, 5.667, -2.007], [-2.007, 1.422, -2.007], [4.015, 5.667, -2.007], [2.007, 1.422, -2.007], [2.007, 8.5, 0.0], [-2.007, 8.5, 0.0], [-2.007, 2.833, 0.0], [2.007, 2.833, 0.0], [-4.015, 4.245, 0.0], [0.0, 9.911, 0.0], [0.0, 4.245, 0.0], [4.015, 4.245, 0.0], [-4.015, 5.667, 2.007], [2.007, 7.089, 2.007], [8.029, 5.667, 2.007], [-2.007, 7.089, 2.007], [0.0, 5.667, 2.007], [-2.007, 1.422, 2.007], [4.015, 5.667, 2.007], [2.007, 1.422, 2.007], [2.007, 8.5, 4.015], [-2.007, 8.5, 4.015], [-2.007, 2.833, 4.015], [2.007, 2.833, 4.015], [-4.015, 4.245, 4.015], [0.0, 9.911, 4.015], [0.0, 4.245, 4.015], [4.015, 4.245, 4.015], [-4.015, 5.667, 6.022], [2.007, 7.089, 6.022], [8.029, 5.667, 6.022], [-2.007, 7.089, 6.022], [0.0, 5.667, 6.022], [-2.007, 1.422, 6.022], [4.015, 5.667, 6.022], [2.007, 1.422, 6.022], [4.018, 4.202, 7.974], [-4.04, 4.226, 8.029], [0.023, 4.234, 8.026], [-0.017, 9.94, 8.063], [1.983, 8.514, 8.013], [-2.0, 2.856, 8.027], [-1.998, 8.481, 8.037], [1.999, 2.785, 8.081], [4.077, 5.738, 9.838], [0.038, 5.701, 9.99], [-2.08, 6.939, 9.966], [-4.09, 5.548, 10.098], [-0.041, 11.356, 10.1], [2.057, 7.083, 10.003], [6.037, 7.168, 10.092], [-6.03, 7.083, 10.184], [4.136, 4.364, 11.802], [-0.086, 9.575, 11.83], [-2.154, 8.291, 11.95], [0.017, 4.351, 12.039], [2.093, 8.479, 12.005], [-2.086, 3.064, 12.009], [2.089, 3.046, 12.068], [-4.103, 4.397, 12.258], [4.692, 5.476, 13.944], [-0.774, 9.801, 14.146], [-2.441, 7.006, 14.283], [1.809, 7.395, 14.278], [0.105, 5.193, 14.341], [-1.888, 2.376, 14.442], [2.792, 3.149, 14.556], [-7.164, 6.098, 14.616], [-4.788, 6.46, 15.474], [0.466, 2.755, 15.534], [-2.347, 4.707, 15.525], [3.968, 7.815, 15.711], [-0.364, 7.41, 15.716], [1.525, 9.629, 15.732], [-2.978, 9.157, 15.733], [2.439, 5.343, 15.733], [6.616, 5.952, 15.823], [0.02, 5.028, 17.157], [-2.611, 6.911, 17.246], [2.731, 3.059, 17.269], [-1.774, 2.548, 17.272], [-7.053, 6.265, 17.318], [1.843, 7.497, 17.413], [-4.375, 4.384, 17.39], [-0.801, 9.443, 17.45], [4.488, 5.644, 17.502], [0.48, 2.849, 18.659], [-2.13, 4.742, 18.689], [2.218, 5.246, 18.718], [-0.409, 7.188, 18.723], [-4.813, 6.598, 18.705], [-3.086, 9.05, 18.743], [6.761, 6.03, 18.747], [1.436, 9.725, 18.762], [4.073, 7.866, 18.774], [-4.366, 4.404, 20.003], [-2.606, 6.898, 19.973], [-0.849, 9.427, 20.013], [-1.734, 2.546, 19.964], [0.046, 5.026, 19.96], [1.834, 7.482, 20.01], [-7.06, 6.287, 19.957], [2.723, 3.112, 19.963], [4.488, 5.623, 20.036], [4.066, 7.842, 21.346], [-2.159, 4.726, 21.322], [-0.393, 7.223, 21.348], [6.734, 5.972, 21.319], [0.504, 2.825, 21.286], [2.272, 5.301, 21.348], [1.395, 9.713, 21.318], [-4.834, 6.604, 21.307], [-3.075, 9.1, 21.348], [-4.404, 4.4, 22.626], [-2.603, 6.942, 22.691], [-0.864, 9.414, 22.687], [-1.713, 2.527, 22.635], [0.072, 5.04, 22.683], [1.825, 7.469, 22.694], [-7.072, 6.271, 22.572], [2.752, 3.141, 22.685], [4.489, 5.616, 22.69]]}, "structure_relaxed_in_r2scan": {"lattice_angstrom": [[8.029, 5.667, 0.0], [-8.029, 5.667, 0.0], [3.067, -1.371, 42.945]], "species": ["Cu", "Cu", "Cu", "Cu", "Cu", "Cu", "Cu", "Cu", "Cu", "Ti", "Ti", "Ti", "Ti", "Ti", "Ti", "Ti", "Ti", "Ti", "Ti", "Ti", "Ti", "Ti", "Ti", "Ti", "Ti", "Ti", "Ti", "As", "As", "As", "As", "Ga", "Ga", "Ga", "As", "Ga", "Al", "Al", "Al", "As", "As", "Al", "As", "As", "As", "As", "As", "Ga", "Ga", "As", "Ga", "Ga", "Al", "Al", "Al", "Al", "As", "As", "As", "As", "Ga", "As", "Ga", "As", "Ga", "As", "Ga", "As", "Al", "Al", "Al", "Al", "As", "As", "As", "As", "Ga", "As", "Ga", "As", "Ga", "As", "Ga", "As", "Al", "Al", "Al", "Al", "As", "As", "As", "As", "Ga", "As", "Ga", "As", "Ga", "As", "Ga", "As", "Al", "Al", "Al", "Al", "As", "As", "As", "As", "Ga", "As", "Ga", "As", "Ga", "As", "Ga", "As", "As", "As", "As", "As", "Al", "Al", "Al", "Al", "Ga", "Ga", "As", "Ga", "Ga", "As", "As", "As", "As", "As", "Al", "As", "Al", "Al", "Al", "As", "Ga", "Ga", "As", "As", "Ga", "As", "As", "As", "Ti", "Ti", "Ti", "Ti", "Ti", "Ti", "Ti", "Ti", "Ti", "Ti", "Ti", "Ti", "Ti", "Ti", "Ti", "Ti", "Ti", "Ti", "Cu", "Cu", "Cu", "Cu", "Cu", "Cu", "Cu", "Cu", "Cu", "Cu", "Cu", "Cu", "Cu", "Cu", "Cu", "Cu", "Cu", "Cu", "Ti", "Ti", "Ti", "Ti", "Ti", "Ti", "Ti", "Ti", "Ti", "Cu", "Cu", "Cu", "Cu", "Cu", "Cu", "Cu", "Cu", "Cu"], "cartesian_positions_angstrom": [[3.687, 7.35, -19.064], [0.152, 2.31, -18.998], [6.348, 5.362, -19.008], [-2.538, 4.211, -19.01], [0.964, 9.214, -19.003], [-5.236, 6.136, -18.968], [1.883, 4.791, -18.974], [-0.796, 6.685, -18.951], [-3.468, 8.58, -18.925], [-2.124, 1.944, -17.768], [-7.492, 5.723, -17.657], [-4.781, 3.893, -17.695], [-2.995, 6.385, -17.532], [1.497, 7.035, -17.706], [4.109, 5.145, -17.612], [-1.239, 8.893, -17.494], [2.294, 2.627, -17.512], [-0.314, 4.488, -17.549], [6.31, 5.567, -15.939], [-5.355, 6.059, -15.908], [3.738, 7.448, -15.974], [-2.542, 3.991, -15.963], [1.182, 9.131, -15.912], [-0.064, 2.149, -15.925], [1.925, 4.986, -15.908], [-3.536, 8.625, -15.774], [-0.608, 6.718, -15.788], [-2.998, 6.232, -14.823], [-1.168, 9.051, -14.703], [2.098, 2.675, -14.591], [1.791, 7.112, -14.139], [-0.274, 4.426, -14.441], [4.048, 5.472, -14.156], [-4.727, 4.111, -14.253], [-2.197, 1.887, -14.222], [-7.493, 5.488, -14.177], [-1.858, 8.798, -12.168], [2.034, 2.979, -12.09], [1.914, 8.329, -11.896], [4.063, 4.366, -11.981], [-0.09, 4.165, -11.983], [-2.051, 2.719, -11.911], [-4.102, 4.015, -11.885], [0.176, 10.083, -11.898], [-2.004, 7.149, -10.235], [-5.986, 7.168, -10.099], [1.96, 6.971, -9.918], [-4.031, 5.715, -10.11], [-0.074, 5.647, -10.03], [6.04, 7.03, -9.92], [4.03, 5.668, -9.917], [0.074, 11.394, -9.896], [-1.993, 8.463, -8.09], [2.029, 8.51, -8.012], [2.006, 2.847, -8.036], [-2.029, 2.856, -7.996], [-4.012, 4.297, -8.067], [-0.025, 4.24, -8.02], [4.032, 4.204, -7.984], [0.016, 9.891, -7.988], [-4.015, 5.667, -6.022], [2.007, 7.089, -6.022], [8.029, 5.667, -6.022], [-2.007, 7.089, -6.022], [0.0, 5.667, -6.022], [-2.007, 1.422, -6.022], [4.015, 5.667, -6.022], [2.007, 1.422, -6.022], [2.007, 8.5, -4.015], [-2.007, 8.5, -4.015], [-2.007, 2.833, -4.015], [2.007, 2.833, -4.015], [-4.015, 4.245, -4.015], [0.0, 9.911, -4.015], [0.0, 4.245, -4.015], [4.015, 4.245, -4.015], [-4.015, 5.667, -2.007], [2.007, 7.089, -2.007], [8.029, 5.667, -2.007], [-2.007, 7.089, -2.007], [0.0, 5.667, -2.007], [-2.007, 1.422, -2.007], [4.015, 5.667, -2.007], [2.007, 1.422, -2.007], [2.007, 8.5, 0.0], [-2.007, 8.5, 0.0], [-2.007, 2.833, 0.0], [2.007, 2.833, 0.0], [-4.015, 4.245, 0.0], [0.0, 9.911, 0.0], [0.0, 4.245, 0.0], [4.015, 4.245, 0.0], [-4.015, 5.667, 2.007], [2.007, 7.089, 2.007], [8.029, 5.667, 2.007], [-2.007, 7.089, 2.007], [0.0, 5.667, 2.007], [-2.007, 1.422, 2.007], [4.015, 5.667, 2.007], [2.007, 1.422, 2.007], [2.007, 8.5, 4.015], [-2.007, 8.5, 4.015], [-2.007, 2.833, 4.015], [2.007, 2.833, 4.015], [-4.015, 4.245, 4.015], [0.0, 9.911, 4.015], [0.0, 4.245, 4.015], [4.015, 4.245, 4.015], [-4.015, 5.667, 6.022], [2.007, 7.089, 6.022], [8.029, 5.667, 6.022], [-2.007, 7.089, 6.022], [0.0, 5.667, 6.022], [-2.007, 1.422, 6.022], [4.015, 5.667, 6.022], [2.007, 1.422, 6.022], [4.017, 4.212, 7.97], [-4.043, 4.223, 8.01], [0.027, 4.235, 8.012], [-0.014, 9.953, 8.061], [1.98, 8.515, 8.013], [-1.999, 2.858, 8.028], [-1.998, 8.494, 8.028], [2.004, 2.788, 8.084], [4.073, 5.756, 9.835], [0.037, 5.7, 9.973], [-2.087, 6.919, 9.908], [-4.092, 5.524, 10.091], [-0.043, 11.364, 10.112], [2.048, 7.094, 10.006], [6.037, 7.18, 10.093], [-6.016, 7.085, 10.183], [4.151, 4.368, 11.786], [-0.113, 9.561, 11.813], [-2.175, 8.251, 11.893], [0.008, 4.342, 12.006], [2.085, 8.502, 12.017], [-2.101, 3.071, 12.025], [2.095, 3.081, 12.05], [-4.103, 4.414, 12.271], [4.718, 5.49, 13.918], [-0.774, 9.775, 14.128], [-2.445, 7.114, 14.207], [1.772, 7.382, 14.278], [0.176, 5.257, 14.301], [-1.842, 2.436, 14.454], [2.811, 3.173, 14.541], [-7.151, 6.12, 14.607], [-4.775, 6.491, 15.509], [0.497, 2.788, 15.578], [-2.289, 4.792, 15.499], [3.983, 7.825, 15.669], [-0.407, 7.39, 15.757], [1.469, 9.631, 15.735], [-2.988, 9.188, 15.784], [2.45, 5.332, 15.759], [6.621, 5.944, 15.807], [0.03, 5.03, 17.234], [-2.619, 6.908, 17.325], [2.731, 3.068, 17.304], [-1.781, 2.576, 17.272], [-7.044, 6.255, 17.321], [1.851, 7.506, 17.385], [-4.377, 4.384, 17.365], [-0.821, 9.446, 17.478], [4.5, 5.659, 17.514], [0.47, 2.821, 18.671], [-2.151, 4.74, 18.716], [2.224, 5.26, 18.734], [-0.392, 7.183, 18.743], [-4.82, 6.588, 18.727], [-3.106, 9.068, 18.768], [6.779, 6.054, 18.74], [1.437, 9.724, 18.757], [4.067, 7.883, 18.766], [-4.374, 4.408, 20.007], [-2.596, 6.9, 19.999], [-0.843, 9.428, 20.036], [-1.749, 2.547, 19.969], [0.037, 5.007, 19.981], [1.84, 7.488, 20.01], [-7.05, 6.274, 19.973], [2.701, 3.106, 19.986], [4.494, 5.645, 20.046], [4.055, 7.854, 21.356], [-2.17, 4.725, 21.347], [-0.384, 7.214, 21.376], [6.754, 5.986, 21.317], [0.49, 2.806, 21.316], [2.26, 5.297, 21.363], [1.407, 9.718, 21.341], [-4.824, 6.603, 21.33], [-3.077, 9.101, 21.364], [-4.397, 4.4, 22.685], [-2.599, 6.929, 22.723], [-0.846, 9.42, 22.695], [-1.75, 2.532, 22.662], [0.045, 5.018, 22.72], [1.825, 7.489, 22.727], [-7.043, 6.266, 22.63], [2.733, 3.118, 22.705], [4.498, 5.631, 22.67]]}}, {"contact_face": "(001)", "contact_strains_percent": [5.0, -0.9], "area_angstrom2": 91.0, "formula": "Al26As57Cu36Ga28Ti43", "electron_barrier_eV": 0.81, "hole_barrier_eV": 0.93, "interface_energy_J_per_m2": 0.19, "rough_electron_barriers_at_the_semiconductors_upper_and_lower_faces_from_the_field_in_its_middle_eV": [0.7, 0.92], "k_mesh": [4, 2, 1], "largest_force_eV_per_angstrom": 0.113, "relaxation_settled": true, "thickest_mixed_layer_angstrom": 0.8, "contact_atoms": 79, "contact_atoms_over_3.6_angstrom_from_the_semiconductors": 46, "structure_from_the_learned_potential": {"lattice_angstrom": [[4.015, 5.667, 0.0], [-12.044, 5.667, 0.0], [-0.102, 2.522, 40.014]], "species": ["Cu", "Cu", "Cu", "Cu", "Cu", "Cu", "Cu", "Cu", "Cu", "Ti", "Ti", "Ti", "Ti", "Ti", "Ti", "Ti", "Ti", "Ti", "Ti", "Ti", "Ti", "Ti", "Ti", "Ti", "Ti", "Ti", "Ti", "As", "As", "As", "As", "As", "Ga", "Ga", "Ga", "As", "Ga", "Al", "As", "Al", "Al", "As", "As", "Al", "As", "As", "As", "Ga", "As", "Ga", "Ga", "As", "Ga", "Al", "Al", "Al", "Al", "As", "As", "As", "As", "Ga", "As", "Ga", "As", "Ga", "As", "Ga", "As", "Al", "Al", "Al", "Al", "As", "As", "As", "As", "Ga", "As", "Ga", "As", "Ga", "As", "Ga", "As", "Al", "Al", "Al", "Al", "As", "As", "As", "As", "Ga", "As", "Ga", "As", "Ga", "As", "Ga", "As", "Al", "Al", "Al", "Al", "As", "As", "As", "As", "Ga", "As", "Ga", "As", "Ga", "As", "Ga", "As", "As", "As", "As", "As", "Al", "Al", "Al", "Al", "Ga", "Ga", "Ga", "Al", "As", "As", "As", "As", "Al", "As", "As", "Ti", "Ti", "Ti", "Ti", "Ti", "Ti", "Ti", "Ga", "As", "Ti", "Ti", "Ti", "Ti", "Ti", "Ti", "Ti", "Ti", "Ti", "Cu", "Cu", "Cu", "Cu", "Cu", "Cu", "Cu", "Cu", "Cu", "Cu", "Cu", "Cu", "Cu", "Cu", "Cu", "Cu", "Cu", "Cu", "Ti", "Ti", "Ti", "Ti", "Ti", "Ti", "Ti", "Ti", "Ti", "Cu", "Cu", "Cu", "Cu", "Cu", "Cu", "Cu", "Cu", "Cu"], "cartesian_positions_angstrom": [[1.242, 4.955, -19.237], [-2.604, 2.808, -19.242], [-7.996, 10.28, -19.22], [0.544, 2.19, -19.231], [-5.321, 6.494, -19.19], [-4.86, 9.697, -19.185], [-2.142, 5.977, -19.218], [-5.542, 3.068, -19.179], [-8.234, 6.792, -19.186], [2.81, 6.516, -17.956], [-6.613, 8.328, -17.936], [-3.924, 4.61, -17.9], [-0.717, 4.012, -17.849], [-7.016, 5.051, -17.723], [-0.206, 7.038, -17.789], [-10.182, 5.804, -17.77], [-9.668, 8.878, -17.743], [-3.462, 7.716, -17.726], [-2.09, 5.769, -16.198], [-2.464, 2.828, -16.154], [-8.271, 7.166, -16.097], [-5.265, 6.374, -16.12], [-5.598, 3.334, -16.041], [0.386, 1.924, -16.053], [-7.921, 10.134, -16.072], [1.249, 5.373, -16.058], [-4.931, 9.304, -15.961], [-10.007, 5.727, -15.102], [-0.264, 7.112, -15.095], [2.18, 3.309, -14.979], [-3.353, 7.558, -14.856], [-6.605, 7.827, -14.345], [-0.818, 4.202, -14.433], [-6.95, 5.166, -14.45], [-3.807, 4.767, -14.396], [-1.39, 1.497, -14.121], [-11.262, 6.435, -13.09], [-2.136, 8.497, -12.119], [-7.983, 4.423, -12.21], [-6.034, 8.67, -12.094], [-10.106, 8.515, -12.071], [-4.002, 4.03, -12.057], [-0.074, 4.232, -12.035], [-1.944, 2.672, -11.944], [-8.04, 10.023, -11.932], [-5.963, 7.125, -10.148], [-2.068, 7.05, -10.131], [-4.042, 5.59, -10.106], [-10.004, 7.15, -9.973], [-7.998, 5.745, -10.086], [-0.036, 5.684, -10.051], [-1.997, 1.339, -9.94], [-7.976, 11.32, -9.886], [-2.033, 8.478, -8.066], [-5.975, 8.477, -8.059], [-2.029, 2.838, -8.015], [-10.028, 8.53, -7.984], [-8.013, 4.27, -8.081], [-4.044, 4.232, -8.051], [-0.022, 4.246, -8.044], [-7.987, 9.868, -7.954], [-8.029, 5.667, -6.022], [-6.022, 7.089, -6.022], [-4.015, 5.667, -6.022], [-2.007, 7.089, -6.022], [4.015, 5.667, -6.022], [-10.037, 7.089, -6.022], [0.0, 5.667, -6.022], [-2.007, 1.422, -6.022], [-6.022, 8.5, -4.015], [-6.022, 2.833, -4.015], [2.007, 2.833, -4.015], [-2.007, 2.833, -4.015], [-8.029, 4.245, -4.015], [-4.015, 4.245, -4.015], [-8.029, 9.911, -4.015], [0.0, 4.245, -4.015], [-8.029, 5.667, -2.007], [-6.022, 7.089, -2.007], [-4.015, 5.667, -2.007], [-2.007, 7.089, -2.007], [4.015, 5.667, -2.007], [-10.037, 7.089, -2.007], [0.0, 5.667, -2.007], [-2.007, 1.422, -2.007], [-6.022, 8.5, 0.0], [-6.022, 2.833, 0.0], [-10.037, 8.5, 0.0], [-2.007, 2.833, 0.0], [-8.029, 4.245, 0.0], [-4.015, 4.245, 0.0], [-8.029, 9.911, 0.0], [0.0, 4.245, 0.0], [-8.029, 5.667, 2.007], [-6.022, 7.089, 2.007], [-4.015, 5.667, 2.007], [-2.007, 7.089, 2.007], [4.015, 5.667, 2.007], [-10.037, 7.089, 2.007], [0.0, 5.667, 2.007], [-2.007, 1.422, 2.007], [-6.022, 8.5, 4.015], [-6.022, 2.833, 4.015], [-10.037, 8.5, 4.015], [-2.007, 2.833, 4.015], [-8.029, 4.245, 4.015], [-4.015, 4.245, 4.015], [-8.029, 9.911, 4.015], [0.0, 4.245, 4.015], [-8.029, 5.667, 6.022], [-6.022, 7.089, 6.022], [-4.015, 5.667, 6.022], [-2.007, 7.089, 6.022], [4.015, 5.667, 6.022], [-10.037, 7.089, 6.022], [0.0, 5.667, 6.022], [-2.007, 1.422, 6.022], [-8.05, 9.856, 7.965], [-4.047, 4.183, 7.97], [-7.997, 4.254, 8.008], [0.021, 4.289, 8.085], [-6.007, 8.532, 8.028], [-1.975, 2.848, 8.048], [-10.085, 8.472, 8.031], [-2.007, 8.41, 8.103], [-8.015, 5.961, 9.732], [-4.074, 5.746, 9.815], [3.528, 5.254, 10.087], [0.132, 5.568, 10.219], [-10.24, 7.056, 10.134], [-1.935, 1.56, 10.14], [-6.0, 7.324, 10.202], [-1.99, 6.98, 10.194], [2.106, 3.602, 11.436], [-4.247, 3.861, 11.525], [-7.818, 4.447, 11.644], [-0.003, 1.718, 12.29], [-2.423, 5.366, 12.408], [-5.711, 5.754, 12.471], [-8.841, 6.703, 12.515], [-3.028, 1.873, 12.476], [-2.259, 8.311, 12.478], [-5.589, 8.699, 12.563], [0.238, 4.722, 12.747], [-8.069, 9.251, 13.156], [-4.285, 3.86, 14.164], [1.71, 2.789, 14.198], [2.464, 5.72, 14.133], [-7.697, 4.553, 14.232], [-10.661, 5.4, 14.224], [-3.984, 7.053, 14.25], [-1.389, 3.288, 14.254], [-0.926, 6.609, 14.334], [-6.902, 7.296, 14.478], [-2.287, 8.521, 15.618], [-5.555, 5.442, 15.686], [-2.855, 1.71, 15.617], [-0.052, 1.528, 15.619], [-5.477, 9.069, 15.652], [-2.689, 5.266, 15.636], [0.416, 4.753, 15.625], [-9.025, 6.662, 15.686], [-8.205, 9.262, 15.712], [-6.764, 10.962, 16.856], [-6.902, 7.376, 16.994], [-7.685, 4.752, 16.865], [2.508, 5.501, 16.81], [-10.341, 8.517, 16.854], [-0.942, 6.631, 16.895], [-1.375, 3.417, 16.854], [-4.109, 7.185, 16.857], [-4.187, 3.596, 16.844], [-0.019, 1.47, 18.198], [-8.319, 9.373, 18.234], [-8.986, 6.536, 18.257], [-2.911, 1.833, 18.204], [0.439, 4.669, 18.192], [-2.262, 8.439, 18.202], [-2.692, 5.27, 18.198], [-5.378, 9.035, 18.229], [-5.628, 5.585, 18.262], [-6.778, 10.93, 19.538], [-6.928, 7.421, 19.608], [-7.666, 4.693, 19.593], [2.479, 5.525, 19.56], [-10.357, 8.48, 19.574], [-0.923, 6.616, 19.545], [-1.366, 3.432, 19.504], [-4.069, 7.188, 19.534], [-4.198, 3.648, 19.553]]}, "structure_relaxed_in_r2scan": {"lattice_angstrom": [[4.015, 5.667, 0.0], [-12.044, 5.667, 0.0], [-0.11, 2.532, 39.976]], "species": ["Cu", "Cu", "Cu", "Cu", "Cu", "Cu", "Cu", "Cu", "Cu", "Ti", "Ti", "Ti", "Ti", "Ti", "Ti", "Ti", "Ti", "Ti", "Ti", "Ti", "Ti", "Ti", "Ti", "Ti", "Ti", "Ti", "Ti", "As", "As", "As", "As", "As", "Ga", "Ga", "Ga", "As", "Ga", "Al", "As", "Al", "Al", "As", "As", "Al", "As", "As", "As", "Ga", "As", "Ga", "Ga", "As", "Ga", "Al", "Al", "Al", "Al", "As", "As", "As", "As", "Ga", "As", "Ga", "As", "Ga", "As", "Ga", "As", "Al", "Al", "Al", "Al", "As", "As", "As", "As", "Ga", "As", "Ga", "As", "Ga", "As", "Ga", "As", "Al", "Al", "Al", "Al", "As", "As", "As", "As", "Ga", "As", "Ga", "As", "Ga", "As", "Ga", "As", "Al", "Al", "Al", "Al", "As", "As", "As", "As", "Ga", "As", "Ga", "As", "Ga", "As", "Ga", "As", "As", "As", "As", "As", "Al", "Al", "Al", "Al", "Ga", "Ga", "Ga", "Al", "As", "As", "As", "As", "Al", "As", "As", "Ti", "Ti", "Ti", "Ti", "Ti", "Ti", "Ti", "Ga", "As", "Ti", "Ti", "Ti", "Ti", "Ti", "Ti", "Ti", "Ti", "Ti", "Cu", "Cu", "Cu", "Cu", "Cu", "Cu", "Cu", "Cu", "Cu", "Cu", "Cu", "Cu", "Cu", "Cu", "Cu", "Cu", "Cu", "Cu", "Ti", "Ti", "Ti", "Ti", "Ti", "Ti", "Ti", "Ti", "Ti", "Cu", "Cu", "Cu", "Cu", "Cu", "Cu", "Cu", "Cu", "Cu"], "cartesian_positions_angstrom": [[1.226, 4.978, -19.177], [-2.547, 2.781, -19.183], [-7.922, 10.214, -19.116], [0.558, 2.165, -19.146], [-5.251, 6.536, -19.11], [-4.815, 9.682, -19.084], [-2.089, 5.991, -19.159], [-5.489, 3.114, -19.138], [-8.228, 6.88, -19.074], [2.829, 6.479, -17.886], [-6.537, 8.307, -17.684], [-3.861, 4.636, -17.86], [-0.706, 4.015, -17.782], [-6.943, 5.119, -17.66], [-0.169, 7.058, -17.739], [-10.166, 5.784, -17.696], [-9.649, 8.881, -17.683], [-3.398, 7.785, -17.701], [-2.089, 5.793, -16.128], [-2.451, 2.879, -16.088], [-8.357, 7.086, -16.057], [-5.105, 6.393, -16.055], [-5.496, 3.405, -15.997], [0.361, 1.936, -16.025], [-7.95, 10.114, -15.992], [1.23, 5.337, -16.011], [-4.712, 9.467, -15.893], [-10.072, 5.709, -15.031], [-0.24, 7.113, -15.078], [2.167, 3.259, -14.878], [-3.235, 7.628, -14.591], [-6.541, 8.007, -14.575], [-0.853, 4.234, -14.365], [-6.865, 5.286, -14.426], [-3.761, 4.839, -14.229], [-1.418, 1.482, -14.081], [-11.318, 6.391, -13.06], [-2.256, 8.446, -12.176], [-7.998, 4.486, -12.205], [-6.05, 8.732, -12.194], [-10.143, 8.477, -12.127], [-4.079, 3.957, -11.996], [-0.116, 4.198, -12.003], [-1.997, 2.648, -11.906], [-8.098, 9.991, -11.917], [-5.974, 7.163, -10.204], [-2.112, 7.041, -10.138], [-4.085, 5.58, -10.093], [-10.028, 7.163, -9.982], [-8.011, 5.78, -10.09], [-0.082, 5.676, -10.046], [-2.019, 1.293, -9.92], [-7.972, 11.305, -9.879], [-2.058, 8.475, -8.082], [-5.979, 8.482, -8.081], [-2.047, 2.83, -8.023], [-10.049, 8.529, -7.992], [-8.022, 4.295, -8.087], [-4.063, 4.231, -8.04], [-0.043, 4.246, -8.036], [-7.999, 9.865, -7.944], [-8.029, 5.667, -6.022], [-6.022, 7.089, -6.022], [-4.015, 5.667, -6.022], [-2.007, 7.089, -6.022], [4.015, 5.667, -6.022], [-10.037, 7.089, -6.022], [0.0, 5.667, -6.022], [-2.007, 1.422, -6.022], [-6.022, 8.5, -4.015], [-6.022, 2.833, -4.015], [2.007, 2.833, -4.015], [-2.007, 2.833, -4.015], [-8.029, 4.245, -4.015], [-4.015, 4.245, -4.015], [-8.029, 9.911, -4.015], [0.0, 4.245, -4.015], [-8.029, 5.667, -2.007], [-6.022, 7.089, -2.007], [-4.015, 5.667, -2.007], [-2.007, 7.089, -2.007], [4.015, 5.667, -2.007], [-10.037, 7.089, -2.007], [0.0, 5.667, -2.007], [-2.007, 1.422, -2.007], [-6.022, 8.5, 0.0], [-6.022, 2.833, 0.0], [-10.037, 8.5, 0.0], [-2.007, 2.833, 0.0], [-8.029, 4.245, 0.0], [-4.015, 4.245, 0.0], [-8.029, 9.911, 0.0], [0.0, 4.245, 0.0], [-8.029, 5.667, 2.007], [-6.022, 7.089, 2.007], [-4.015, 5.667, 2.007], [-2.007, 7.089, 2.007], [4.015, 5.667, 2.007], [-10.037, 7.089, 2.007], [0.0, 5.667, 2.007], [-2.007, 1.422, 2.007], [-6.022, 8.5, 4.015], [-6.022, 2.833, 4.015], [-10.037, 8.5, 4.015], [-2.007, 2.833, 4.015], [-8.029, 4.245, 4.015], [-4.015, 4.245, 4.015], [-8.029, 9.911, 4.015], [0.0, 4.245, 4.015], [-8.029, 5.667, 6.022], [-6.022, 7.089, 6.022], [-4.015, 5.667, 6.022], [-2.007, 7.089, 6.022], [4.015, 5.667, 6.022], [-10.037, 7.089, 6.022], [0.0, 5.667, 6.022], [-2.007, 1.422, 6.022], [-8.076, 9.853, 7.968], [-4.058, 4.193, 7.969], [-8.003, 4.246, 7.99], [0.004, 4.28, 8.061], [-6.024, 8.539, 8.031], [-1.989, 2.849, 8.048], [-10.104, 8.447, 8.059], [-2.016, 8.41, 8.1], [-8.025, 5.924, 9.747], [-4.118, 5.744, 9.832], [3.446, 5.253, 10.101], [0.107, 5.56, 10.196], [-10.262, 6.976, 10.125], [-1.989, 1.567, 10.124], [-6.028, 7.335, 10.195], [-2.026, 6.973, 10.152], [2.071, 3.533, 11.442], [-4.249, 3.897, 11.547], [-7.758, 4.445, 11.644], [0.049, 1.576, 12.37], [-2.379, 5.382, 12.382], [-5.681, 5.818, 12.522], [-8.811, 6.713, 12.534], [-2.963, 1.924, 12.51], [-2.217, 8.278, 12.492], [-5.564, 8.738, 12.567], [0.27, 4.761, 12.712], [-8.084, 9.343, 13.133], [-4.276, 3.883, 14.181], [1.733, 2.839, 14.192], [2.423, 5.738, 14.162], [-7.636, 4.586, 14.226], [-10.631, 5.404, 14.282], [-3.954, 7.088, 14.268], [-1.322, 3.315, 14.266], [-0.87, 6.578, 14.312], [-6.917, 7.403, 14.478], [-2.238, 8.527, 15.608], [-5.565, 5.508, 15.668], [-2.862, 1.795, 15.622], [-0.003, 1.537, 15.642], [-5.412, 9.092, 15.654], [-2.654, 5.269, 15.632], [0.439, 4.75, 15.663], [-8.999, 6.676, 15.697], [-8.212, 9.344, 15.735], [-6.712, 10.971, 16.908], [-6.894, 7.447, 16.991], [-7.656, 4.781, 16.872], [2.506, 5.56, 16.843], [-10.307, 8.526, 16.879], [-0.927, 6.643, 16.889], [-1.343, 3.419, 16.878], [-4.065, 7.205, 16.863], [-4.179, 3.651, 16.846], [0.01, 1.473, 18.249], [-8.303, 9.42, 18.283], [-8.941, 6.567, 18.299], [-2.914, 1.861, 18.211], [0.461, 4.685, 18.233], [-2.223, 8.476, 18.203], [-2.666, 5.274, 18.203], [-5.343, 9.052, 18.257], [-5.604, 5.629, 18.256], [-6.719, 10.925, 19.622], [-6.903, 7.479, 19.64], [-7.623, 4.726, 19.608], [2.463, 5.574, 19.596], [-10.325, 8.489, 19.62], [-0.921, 6.634, 19.557], [-1.342, 3.415, 19.533], [-4.022, 7.213, 19.546], [-4.186, 3.688, 19.57]]}}, {"contact_face": "(001)", "contact_strains_percent": [1.8, -4.2], "area_angstrom2": 113.8, "formula": "Al35As74Cu48Ga38Ti62", "electron_barrier_eV": 0.69, "hole_barrier_eV": 1.05, "interface_energy_J_per_m2": 0.39, "rough_electron_barriers_at_the_semiconductors_upper_and_lower_faces_from_the_field_in_its_middle_eV": [0.92, 0.46], "k_mesh": [4, 2, 1], "largest_force_eV_per_angstrom": 0.053, "relaxation_settled": true, "thickest_mixed_layer_angstrom": 3.3, "contact_atoms": 110, "contact_atoms_over_3.6_angstrom_from_the_semiconductors": 64, "structure_from_the_learned_potential": {"lattice_angstrom": [[-8.029, 5.667, 0.0], [-4.015, -11.333, 0.0], [2.207, 5.371, 42.556]], "species": ["Cu", "Cu", "Cu", "Cu", "Cu", "Cu", "Cu", "Cu", "Cu", "Cu", "Cu", "Cu", "Ti", "Ti", "Ti", "Ti", "Ti", "Ti", "Ti", "Ti", "Ti", "Ti", "Ti", "Ti", "As", "Ti", "Ga", "Ti", "Ti", "Ti", "Ti", "Ti", "Ti", "Ti", "Ti", "As", "Ti", "As", "Ga", "As", "Ga", "Ti", "Al", "Ti", "As", "Al", "Al", "As", "Al", "As", "As", "Ti", "Al", "As", "As", "Ga", "As", "As", "Ga", "Ga", "As", "Ga", "Ga", "Al", "Al", "Al", "Al", "Al", "As", "As", "As", "As", "As", "Ga", "As", "Ga", "As", "Ga", "As", "Ga", "As", "Ga", "As", "Al", "Al", "Al", "Al", "Al", "As", "As", "As", "As", "As", "Ga", "As", "Ga", "As", "Ga", "As", "Ga", "As", "Ga", "As", "Al", "Al", "Al", "Al", "Al", "As", "As", "As", "As", "As", "Ga", "As", "Ga", "As", "Ga", "As", "Ga", "As", "Ga", "As", "Al", "Al", "Al", "Al", "Al", "As", "As", "As", "As", "As", "Ga", "As", "Ga", "As", "Ga", "As", "Ga", "As", "Ga", "As", "As", "As", "As", "As", "As", "Al", "Al", "Al", "Al", "Al", "Ga", "Ga", "Ga", "Ga", "Ga", "As", "As", "As", "As", "As", "As", "As", "As", "Al", "As", "As", "Al", "Al", "Al", "Al", "Ti", "Ga", "Ga", "Ga", "As", "Ga", "As", "Ga", "As", "As", "As", "As", "Ti", "Ti", "Ti", "Ti", "Ti", "Ti", "Ti", "Ti", "Ti", "Ti", "Ti", "Ti", "Ti", "Ti", "Ti", "Ti", "Ti", "Ti", "Ti", "Ti", "Ti", "Ti", "Ti", "Ti", "Cu", "Cu", "Cu", "Cu", "Cu", "Cu", "Cu", "Cu", "Cu", "Cu", "Cu", "Cu", "Cu", "Cu", "Cu", "Cu", "Cu", "Cu", "Cu", "Cu", "Cu", "Cu", "Cu", "Cu", "Ti", "Ti", "Ti", "Ti", "Ti", "Ti", "Ti", "Ti", "Ti", "Ti", "Ti", "Ti", "Cu", "Cu", "Cu", "Cu", "Cu", "Cu", "Cu", "Cu", "Cu", "Cu", "Cu", "Cu"], "cartesian_positions_angstrom": [[-1.958, -2.777, -18.056], [-7.321, -0.619, -18.01], [-2.704, -5.601, -17.994], [-3.337, 1.203, -17.935], [-6.622, 1.958, -17.948], [-8.818, -3.78, -17.938], [-9.824, -6.623, -17.852], [-4.788, -1.812, -17.88], [-0.728, 0.054, -17.872], [-5.859, -4.772, -17.848], [-6.62, -7.495, -17.8], [-3.449, -8.34, -17.817], [-8.794, 1.172, -16.699], [-6.813, -2.76, -16.595], [-7.804, 3.742, -16.55], [-9.545, -1.694, -16.512], [-2.721, -0.907, -16.488], [-3.787, -3.768, -16.464], [-4.606, 2.9, -16.448], [-10.642, -4.699, -16.354], [-4.646, -6.512, -16.367], [-5.535, -9.404, -16.311], [-7.806, -5.627, -16.288], [-5.325, 0.28, -16.303], [-7.494, -0.568, -15.234], [-3.48, -8.334, -14.754], [-2.001, -2.729, -14.761], [-4.943, -1.91, -14.717], [-5.804, -4.422, -14.685], [-0.482, -0.274, -14.666], [-7.445, 2.125, -14.484], [-9.946, 0.169, -14.41], [-9.798, -6.954, -14.454], [-6.624, -7.434, -14.37], [-8.454, -2.74, -14.254], [-4.948, 1.856, -14.155], [-3.261, 0.086, -14.027], [-4.286, -6.198, -13.72], [-10.351, -4.638, -13.678], [-5.468, -9.575, -13.659], [-7.98, -5.23, -13.614], [-6.55, -0.031, -12.858], [-6.402, -2.87, -12.422], [-3.732, -4.008, -12.432], [-7.994, 4.26, -12.381], [-8.989, 1.681, -12.346], [-8.831, -1.145, -12.127], [-4.232, -1.416, -12.123], [-6.133, 2.745, -12.022], [-8.008, -7.172, -12.01], [-10.493, -2.878, -11.846], [-5.957, -5.589, -11.905], [-5.074, -8.091, -11.655], [-1.9, 1.427, -10.102], [-2.113, -4.19, -10.124], [-4.047, -5.89, -10.195], [-5.99, 1.388, -10.021], [-6.126, -4.029, -10.049], [-8.07, 5.504, -10.106], [-3.942, 0.028, -10.106], [-10.112, -4.373, -9.942], [-8.031, 0.007, -10.054], [-8.058, -5.677, -9.974], [-5.97, -8.558, -8.041], [-2.038, -2.854, -8.046], [-6.009, 2.838, -8.003], [-10.058, -2.822, -7.996], [-6.023, -2.742, -7.959], [-8.042, 4.184, -8.053], [-3.993, -1.384, -8.078], [-4.008, -7.076, -8.035], [-8.06, -1.398, -8.049], [-7.992, -7.125, -8.021], [-8.029, -5.667, -6.022], [-6.022, 1.422, -6.022], [-8.029, 0.0, -6.022], [-10.037, -4.245, -6.022], [-4.015, -5.667, -6.022], [-6.022, -9.911, -6.022], [-4.015, 0.0, -6.022], [-6.022, -4.245, -6.022], [0.0, 0.0, -6.022], [-2.007, -4.245, -6.022], [-6.022, 2.833, -4.015], [-10.037, -2.833, -4.015], [-6.022, -8.5, -4.015], [-6.022, -2.833, -4.015], [-2.007, -2.833, -4.015], [-8.029, -7.089, -4.015], [-8.029, -1.422, -4.015], [-4.015, -7.089, -4.015], [-4.015, -1.422, -4.015], [-8.029, 4.245, -4.015], [-8.029, -5.667, -2.007], [-6.022, 1.422, -2.007], [-8.029, 0.0, -2.007], [-10.037, -4.245, -2.007], [-4.015, -5.667, -2.007], [-6.022, -9.911, -2.007], [-4.015, 0.0, -2.007], [-6.022, -4.245, -2.007], [0.0, 0.0, -2.007], [-2.007, -4.245, -2.007], [-6.022, 2.833, 0.0], [-10.037, -2.833, 0.0], [-6.022, -8.5, 0.0], [-6.022, -2.833, 0.0], [-2.007, -2.833, 0.0], [-8.029, -7.089, 0.0], [-8.029, -1.422, 0.0], [-4.015, -7.089, 0.0], [-4.015, -1.422, 0.0], [-8.029, 4.245, 0.0], [-8.029, -5.667, 2.007], [-6.022, 1.422, 2.007], [-8.029, 0.0, 2.007], [-10.037, -4.245, 2.007], [-4.015, -5.667, 2.007], [-6.022, -9.911, 2.007], [-4.015, 0.0, 2.007], [-6.022, -4.245, 2.007], [0.0, 0.0, 2.007], [-2.007, -4.245, 2.007], [-6.022, 2.833, 4.015], [-10.037, -2.833, 4.015], [-6.022, -8.5, 4.015], [-6.022, -2.833, 4.015], [-2.007, -2.833, 4.015], [-8.029, -7.089, 4.015], [-8.029, -1.422, 4.015], [-4.015, -7.089, 4.015], [-4.015, -1.422, 4.015], [-8.029, 4.245, 4.015], [-8.029, -5.667, 6.022], [-6.022, 1.422, 6.022], [-8.029, 0.0, 6.022], [-10.037, -4.245, 6.022], [-4.015, -5.667, 6.022], [-6.022, -9.911, 6.022], [-4.015, 0.0, 6.022], [-6.022, -4.245, 6.022], [0.0, 0.0, 6.022], [-2.007, -4.245, 6.022], [-8.043, -1.443, 7.985], [-8.035, 4.213, 7.995], [-8.006, -7.097, 8.029], [-4.005, -7.074, 8.053], [-4.044, -1.434, 8.062], [-6.01, 2.848, 7.997], [-10.035, -2.847, 8.029], [-6.011, -8.507, 8.035], [-2.03, -2.831, 8.048], [-6.04, -2.867, 8.079], [-8.06, 0.038, 9.911], [-7.997, 5.602, 9.992], [-4.027, -5.566, 10.006], [-4.073, 0.024, 10.053], [-8.012, -5.774, 10.097], [-1.985, 1.344, 9.998], [-6.06, 1.448, 9.992], [-9.991, -4.312, 9.995], [-6.069, -4.235, 10.193], [-2.017, -4.156, 10.173], [-8.099, -1.392, 11.891], [-3.929, -7.183, 11.904], [-8.014, -7.29, 12.065], [-5.95, -8.675, 12.037], [-7.968, 4.441, 12.125], [-4.108, -1.181, 12.206], [-6.227, 2.706, 12.101], [-6.039, -2.682, 12.169], [-10.049, -3.152, 12.156], [-2.034, -2.632, 12.223], [-9.983, -0.227, 13.207], [-7.492, 0.787, 13.472], [-10.785, -4.989, 13.898], [-4.66, -6.841, 14.26], [-3.055, -3.89, 14.252], [-7.491, -6.156, 14.281], [-5.324, -9.668, 14.309], [-5.232, -0.356, 14.47], [-6.387, -3.028, 14.709], [-9.771, -2.1, 14.9], [-7.544, 3.695, 15.036], [-4.345, 2.673, 15.067], [-7.641, -0.991, 15.791], [-6.46, 1.633, 15.93], [-8.514, -4.079, 15.888], [-4.167, -2.253, 16.023], [-5.402, -5.021, 16.03], [-3.252, 0.638, 16.089], [-9.51, -6.668, 16.105], [-2.65, -5.725, 16.115], [-1.434, -3.069, 16.136], [-6.302, -7.834, 16.203], [-3.647, -8.75, 16.235], [-0.523, -0.073, 16.227], [-6.481, -3.001, 17.58], [-9.518, -2.085, 17.679], [-5.491, -0.286, 17.684], [-4.483, 2.576, 17.78], [-7.373, 3.591, 17.812], [-7.393, -5.8, 17.849], [-8.503, 0.706, 17.854], [-10.469, -4.883, 17.951], [-2.418, -1.19, 17.97], [-3.361, -3.95, 17.996], [-4.525, -6.782, 18.004], [-5.54, -9.682, 18.109], [-7.567, -1.231, 19.21], [-9.276, -6.749, 19.286], [-8.41, -3.91, 19.25], [-6.501, 1.599, 19.247], [-4.532, -2.099, 19.293], [-5.382, -4.712, 19.291], [-3.674, 0.623, 19.327], [-2.489, -5.959, 19.336], [-1.169, -2.965, 19.37], [-6.638, -7.775, 19.361], [-3.492, -8.684, 19.342], [-0.39, -0.257, 19.377], [-8.536, 0.652, 20.574], [-5.67, -0.316, 20.553], [-2.459, -1.186, 20.598], [-9.53, -2.157, 20.576], [-6.509, -2.963, 20.562], [-3.2, -3.863, 20.588], [-10.419, -4.911, 20.578], [-7.268, -5.728, 20.565], [-4.612, -6.781, 20.579], [-7.178, 3.634, 20.582], [-4.577, 2.558, 20.585], [-5.674, -9.75, 20.64], [-2.52, -5.895, 21.994], [-7.598, -1.207, 22.036], [-4.454, -2.097, 22.004], [-3.612, -8.737, 21.916], [-8.432, -3.973, 21.995], [-5.298, -4.766, 21.936], [-0.428, -0.223, 21.974], [-9.279, -6.732, 21.981], [-6.55, -7.768, 22.009], [-1.238, -2.97, 22.035], [-6.536, 1.612, 21.982], [-3.636, 0.624, 22.001], [-8.608, 0.663, 23.441], [-5.623, -0.343, 23.477], [-2.47, -1.189, 23.418], [-9.666, -2.194, 23.38], [-6.436, -3.014, 23.432], [-3.177, -3.855, 23.42], [-10.491, -4.884, 23.299], [-7.113, -5.708, 23.42], [-4.589, -6.777, 23.339], [-7.167, 3.691, 23.409], [-4.574, 2.557, 23.371], [-5.727, -9.758, 23.371]]}, "structure_relaxed_in_r2scan": {"lattice_angstrom": [[-8.029, 5.667, 0.0], [-4.015, -11.333, 0.0], [2.235, 5.371, 42.546]], "species": ["Cu", "Cu", "Cu", "Cu", "Cu", "Cu", "Cu", "Cu", "Cu", "Cu", "Cu", "Cu", "Ti", "Ti", "Ti", "Ti", "Ti", "Ti", "Ti", "Ti", "Ti", "Ti", "Ti", "Ti", "As", "Ti", "Ga", "Ti", "Ti", "Ti", "Ti", "Ti", "Ti", "Ti", "Ti", "As", "Ti", "As", "Ga", "As", "Ga", "Ti", "Al", "Ti", "As", "Al", "Al", "As", "Al", "As", "As", "Ti", "Al", "As", "As", "Ga", "As", "As", "Ga", "Ga", "As", "Ga", "Ga", "Al", "Al", "Al", "Al", "Al", "As", "As", "As", "As", "As", "Ga", "As", "Ga", "As", "Ga", "As", "Ga", "As", "Ga", "As", "Al", "Al", "Al", "Al", "Al", "As", "As", "As", "As", "As", "Ga", "As", "Ga", "As", "Ga", "As", "Ga", "As", "Ga", "As", "Al", "Al", "Al", "Al", "Al", "As", "As", "As", "As", "As", "Ga", "As", "Ga", "As", "Ga", "As", "Ga", "As", "Ga", "As", "Al", "Al", "Al", "Al", "Al", "As", "As", "As", "As", "As", "Ga", "As", "Ga", "As", "Ga", "As", "Ga", "As", "Ga", "As", "As", "As", "As", "As", "As", "Al", "Al", "Al", "Al", "Al", "Ga", "Ga", "Ga", "Ga", "Ga", "As", "As", "As", "As", "As", "As", "As", "As", "Al", "As", "As", "Al", "Al", "Al", "Al", "Ti", "Ga", "Ga", "Ga", "As", "Ga", "As", "Ga", "As", "As", "As", "As", "Ti", "Ti", "Ti", "Ti", "Ti", "Ti", "Ti", "Ti", "Ti", "Ti", "Ti", "Ti", "Ti", "Ti", "Ti", "Ti", "Ti", "Ti", "Ti", "Ti", "Ti", "Ti", "Ti", "Ti", "Cu", "Cu", "Cu", "Cu", "Cu", "Cu", "Cu", "Cu", "Cu", "Cu", "Cu", "Cu", "Cu", "Cu", "Cu", "Cu", "Cu", "Cu", "Cu", "Cu", "Cu", "Cu", "Cu", "Cu", "Ti", "Ti", "Ti", "Ti", "Ti", "Ti", "Ti", "Ti", "Ti", "Ti", "Ti", "Ti", "Cu", "Cu", "Cu", "Cu", "Cu", "Cu", "Cu", "Cu", "Cu", "Cu", "Cu", "Cu"], "cartesian_positions_angstrom": [[-1.925, -2.749, -18.036], [-7.408, -0.662, -17.984], [-2.74, -5.617, -17.931], [-3.444, 1.173, -17.935], [-6.645, 1.948, -17.929], [-8.794, -3.788, -17.926], [-9.78, -6.599, -17.869], [-4.766, -1.813, -17.86], [-0.719, 0.08, -17.845], [-5.837, -4.737, -17.837], [-6.658, -7.493, -17.783], [-3.549, -8.39, -17.786], [-8.821, 1.171, -16.674], [-6.812, -2.754, -16.557], [-7.784, 3.774, -16.556], [-9.604, -1.768, -16.473], [-2.736, -0.867, -16.464], [-3.785, -3.759, -16.426], [-4.648, 2.883, -16.434], [-10.635, -4.707, -16.341], [-4.681, -6.515, -16.34], [-5.629, -9.416, -16.283], [-7.807, -5.617, -16.286], [-5.409, 0.245, -16.28], [-7.571, -0.594, -15.228], [-3.523, -8.356, -14.746], [-1.964, -2.723, -14.809], [-4.921, -1.921, -14.71], [-5.825, -4.453, -14.701], [-0.493, -0.285, -14.664], [-7.414, 2.14, -14.531], [-10.02, 0.186, -14.422], [-9.825, -6.959, -14.491], [-6.695, -7.433, -14.375], [-8.47, -2.742, -14.203], [-4.936, 1.841, -14.151], [-3.278, 0.044, -13.951], [-4.338, -6.221, -13.717], [-10.36, -4.63, -13.657], [-5.508, -9.584, -13.648], [-8.002, -5.234, -13.587], [-6.493, -0.071, -12.902], [-6.447, -2.882, -12.41], [-3.735, -4.061, -12.388], [-7.953, 4.267, -12.364], [-8.958, 1.684, -12.373], [-8.896, -1.064, -12.157], [-4.282, -1.469, -12.083], [-6.118, 2.72, -12.031], [-7.978, -7.206, -11.962], [-10.508, -2.844, -11.807], [-5.941, -5.628, -11.901], [-5.112, -8.136, -11.672], [-1.905, 1.412, -10.085], [-2.066, -4.161, -10.132], [-4.006, -5.92, -10.252], [-5.976, 1.381, -10.007], [-6.138, -4.006, -10.071], [-8.056, 5.499, -10.099], [-3.939, 0.0, -10.1], [-10.099, -4.374, -9.933], [-8.014, -0.016, -10.064], [-8.036, -5.651, -9.974], [-5.961, -8.543, -8.046], [-2.016, -2.844, -8.051], [-5.992, 2.84, -8.012], [-10.042, -2.818, -8.002], [-6.011, -2.753, -7.978], [-8.021, 4.192, -8.03], [-3.983, -1.387, -8.049], [-3.992, -7.058, -8.053], [-8.04, -1.398, -8.027], [-7.986, -7.109, -8.015], [-8.029, -5.667, -6.022], [-6.022, 1.422, -6.022], [-8.029, 0.0, -6.022], [-10.037, -4.245, -6.022], [-4.015, -5.667, -6.022], [-6.022, -9.911, -6.022], [-4.015, 0.0, -6.022], [-6.022, -4.245, -6.022], [0.0, 0.0, -6.022], [-2.007, -4.245, -6.022], [-6.022, 2.833, -4.015], [-10.037, -2.833, -4.015], [-6.022, -8.5, -4.015], [-6.022, -2.833, -4.015], [-2.007, -2.833, -4.015], [-8.029, -7.089, -4.015], [-8.029, -1.422, -4.015], [-4.015, -7.089, -4.015], [-4.015, -1.422, -4.015], [-8.029, 4.245, -4.015], [-8.029, -5.667, -2.007], [-6.022, 1.422, -2.007], [-8.029, 0.0, -2.007], [-10.037, -4.245, -2.007], [-4.015, -5.667, -2.007], [-6.022, -9.911, -2.007], [-4.015, 0.0, -2.007], [-6.022, -4.245, -2.007], [0.0, 0.0, -2.007], [-2.007, -4.245, -2.007], [-6.022, 2.833, 0.0], [-10.037, -2.833, 0.0], [-6.022, -8.5, 0.0], [-6.022, -2.833, 0.0], [-2.007, -2.833, 0.0], [-8.029, -7.089, 0.0], [-8.029, -1.422, 0.0], [-4.015, -7.089, 0.0], [-4.015, -1.422, 0.0], [-8.029, 4.245, 0.0], [-8.029, -5.667, 2.007], [-6.022, 1.422, 2.007], [-8.029, 0.0, 2.007], [-10.037, -4.245, 2.007], [-4.015, -5.667, 2.007], [-6.022, -9.911, 2.007], [-4.015, 0.0, 2.007], [-6.022, -4.245, 2.007], [0.0, 0.0, 2.007], [-2.007, -4.245, 2.007], [-6.022, 2.833, 4.015], [-10.037, -2.833, 4.015], [-6.022, -8.5, 4.015], [-6.022, -2.833, 4.015], [-2.007, -2.833, 4.015], [-8.029, -7.089, 4.015], [-8.029, -1.422, 4.015], [-4.015, -7.089, 4.015], [-4.015, -1.422, 4.015], [-8.029, 4.245, 4.015], [-8.029, -5.667, 6.022], [-6.022, 1.422, 6.022], [-8.029, 0.0, 6.022], [-10.037, -4.245, 6.022], [-4.015, -5.667, 6.022], [-6.022, -9.911, 6.022], [-4.015, 0.0, 6.022], [-6.022, -4.245, 6.022], [0.0, 0.0, 6.022], [-2.007, -4.245, 6.022], [-8.046, -1.43, 7.982], [-8.036, 4.212, 7.982], [-8.008, -7.085, 8.021], [-4.015, -7.058, 8.055], [-4.041, -1.427, 8.05], [-6.007, 2.85, 7.999], [-10.043, -2.835, 8.029], [-6.016, -8.503, 8.046], [-2.031, -2.827, 8.056], [-6.04, -2.856, 8.086], [-8.07, 0.042, 9.924], [-8.011, 5.601, 9.987], [-4.037, -5.548, 10.024], [-4.067, -0.001, 10.069], [-8.021, -5.762, 10.094], [-1.996, 1.342, 10.0], [-6.046, 1.433, 9.97], [-10.016, -4.318, 9.969], [-6.079, -4.216, 10.19], [-2.024, -4.137, 10.176], [-8.133, -1.426, 11.866], [-3.948, -7.146, 11.91], [-8.013, -7.267, 12.07], [-5.952, -8.657, 12.033], [-7.966, 4.44, 12.123], [-4.081, -1.233, 12.213], [-6.22, 2.707, 12.064], [-6.062, -2.682, 12.181], [-10.071, -3.108, 12.1], [-1.966, -2.719, 12.315], [-9.925, -0.178, 13.228], [-7.531, 0.904, 13.478], [-10.73, -4.97, 13.809], [-4.666, -6.818, 14.259], [-3.163, -3.947, 14.328], [-7.532, -6.1, 14.272], [-5.285, -9.693, 14.263], [-5.226, -0.204, 14.352], [-6.462, -3.056, 14.681], [-9.717, -2.05, 14.886], [-7.562, 3.65, 15.034], [-4.347, 2.63, 15.057], [-7.575, -0.978, 15.874], [-6.481, 1.635, 16.039], [-8.561, -4.067, 15.953], [-4.248, -2.171, 16.01], [-5.406, -5.003, 16.045], [-3.233, 0.648, 16.118], [-9.518, -6.684, 16.078], [-2.58, -5.746, 16.191], [-1.451, -3.118, 16.132], [-6.286, -7.837, 16.173], [-3.589, -8.756, 16.222], [-0.509, -0.065, 16.185], [-6.478, -3.006, 17.655], [-9.477, -2.09, 17.745], [-5.449, -0.266, 17.741], [-4.451, 2.595, 17.789], [-7.414, 3.588, 17.815], [-7.423, -5.835, 17.826], [-8.48, 0.717, 17.903], [-10.464, -4.906, 17.941], [-2.433, -1.185, 17.937], [-3.428, -3.949, 17.946], [-4.502, -6.791, 17.969], [-5.475, -9.676, 18.043], [-7.501, -1.2, 19.253], [-9.343, -6.79, 19.287], [-8.428, -3.939, 19.27], [-6.464, 1.635, 19.264], [-4.523, -2.105, 19.313], [-5.426, -4.798, 19.291], [-3.568, 0.676, 19.318], [-2.485, -5.924, 19.329], [-1.271, -2.987, 19.352], [-6.569, -7.774, 19.338], [-3.448, -8.682, 19.333], [-0.415, -0.256, 19.368], [-8.517, 0.682, 20.582], [-5.563, -0.272, 20.56], [-2.471, -1.184, 20.599], [-9.501, -2.121, 20.571], [-6.496, -2.999, 20.554], [-3.276, -3.893, 20.58], [-10.445, -4.927, 20.589], [-7.337, -5.785, 20.559], [-4.56, -6.805, 20.582], [-7.267, 3.608, 20.576], [-4.523, 2.577, 20.577], [-5.576, -9.711, 20.626], [-2.497, -5.876, 22.002], [-7.535, -1.181, 21.994], [-4.45, -2.112, 22.02], [-3.562, -8.725, 21.932], [-8.44, -3.984, 21.979], [-5.342, -4.811, 21.929], [-0.437, -0.233, 21.994], [-9.334, -6.766, 21.973], [-6.523, -7.765, 22.006], [-1.288, -2.989, 22.024], [-6.505, 1.629, 21.983], [-3.568, 0.654, 21.994], [-8.565, 0.679, 23.437], [-5.556, -0.312, 23.457], [-2.47, -1.194, 23.442], [-9.601, -2.159, 23.369], [-6.447, -3.022, 23.41], [-3.242, -3.886, 23.433], [-10.497, -4.898, 23.316], [-7.186, -5.752, 23.424], [-4.554, -6.775, 23.35], [-7.233, 3.655, 23.434], [-4.529, 2.57, 23.385], [-5.661, -9.737, 23.395]]}}], "notes_on_the_results": {"notes": ["in 1 of its 3 cells the two crystals have mixed, so the interface isn't abrupt: the barrier there is that of the mixed layer found, and not of the contact's own crystal and face, and the interface energy includes the heat of that reaction, as far as this thin cell and short search let it go", "the search could add or remove atoms at the chemical potentials given, as if from a reservoir, and the interface energy includes what that gained; had the two crystals been their only source, with pure elements left over or the alloy's proportions shifted, the same cells would give 0.61 J/m², or less if those elements reacted in turn"]}, "run_times": ["structure search with the learned potential PET-MAD, 3 runs (190 to 257 atoms): 1,413 to 2,223 s each on 16 vCPUs (AMD EPYC).", "r²SCAN relaxation in our DFT code, 2 runs (202 to 257 atoms): 218 to 482 s each on 60 vCPUs (AMD EPYC).", "r²SCAN single point in our DFT code (202 atoms): 1,840 s on 60 vCPUs (Intel Xeon).", "r²SCAN relaxation in our DFT code (190 atoms): 573 s on 16 vCPUs (AMD EPYC).", "r²SCAN single point in our DFT code, 2 runs (190 to 257 atoms): 259 to 399 s each on 60 vCPUs (AMD EPYC)."]}